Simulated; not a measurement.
{"formula": "Cd4SiS6", "space_group": "Cc", "property": "surface energy and band edges", "of": {"face": "(1 1 0)", "terminations": ["Cd, with Cd at 0.09 Å and 2 S at 0.87 Å beneath it as cut", "S, with Si at 0.69 Å beneath it as cut"]}, "method": {"name": "r²SCAN on a slab", "program": "dft"}, "notes": ["The slab's two sides differ, so its energy and stress are their means, and any pair of numbers is in the order of the terminations.", "The slab is bare and stoichiometric. A learned potential (PET-OMat) chose its cut.", "The remaining notes are on the crystal's structure and ground state.", "The gap in r²SCAN is typically 20 to 30% too narrow, by our tests."], "caution": "Some of these results are doubtful; see the notes after them.", "values": {"mean_surface_energy_J_per_m2": null, "ionisation_energy_eV": null, "electron_affinity_eV": null}, "structure": {"cell": {"a": 12.432, "b": 7.097, "c": 12.457, "beta": 110.54}, "sites": [["Cd", "4a", 0, 0.0774, 0], ["Cd", "4a", 0.1319, 0.3023, 0.3446], ["Cd", "4a", 0.3167, 0.3879, 0.6926], ["Cd", "4a", 0.3441, 0.1056, 0.0043], ["Si", "4a", 0.0674, 0.23, 0.7549], ["S", "4a", 0.1116, 0.4719, 0.6768], ["S", "4a", 0.1373, 0.0131, 0.2068], ["S", "4a", 0.1405, 0.2703, 0.9354], ["S", "4a", 0.3222, 0.2485, 0.507], ["S", "4a", 0.3863, 0.2617, 0.2031], ["S", "4a", 0.4485, 0.2707, 0.8862]], "relaxed_in": "r²SCAN", "starting_structure": "a measured one from the Crystallography Open Database", "slab": {"atoms": 66, "thickness_A": 18.2, "surface_cell": {"a": 7.16, "b": 12.33, "gamma": 74.2}}}, "ground_state": {"method": "r²SCAN", "program": "dft", "energy_above_hull_meV_per_atom": 0, "magnetic_order": "none"}, "notes_on_the_results": {"notes": ["As cut, the slab has an electric field inside, from a polar cut or from charge that passes between its sides, and it wasn't relaxed. Another termination of this face needn't have one. Such a field tilts a slab's levels, and makes its energy depend on its thickness. So its figures are unreliable, and none is given as a value.", "The cut breaks 5.9 Cd–S (2.53 to 2.69 Å) and 1.2 Si–S (2.14 Å) bonds per nm², besides 2.4 Cd–S (3.23 to 3.31 Å) contacts, for the two new faces together."], "on_the_method": {"known_error": "None applies, since it gives no value."}}, "run_times": {"this_property": ["The learned potential PET-OMat, first guess at the structure, which DFT may not use (22 atoms): 12 s on 4 vCPUs (AMD EPYC).", "The learned potential PET-OMat, screening and relaxations of candidate slabs, 6 runs (at most 128 atoms): from 73 s (1 face) to 5.8 min (14 faces) on 16 vCPUs, summing to 22 min.", "r²SCAN single point, 30 runs: from 15 s (44 atoms, 20 k-points) to 6.5 min (132 atoms, 20 k-points, cell with vacuum) on 16 vCPUs (AMD EPYC), summing to 61 min.", "r²SCAN single point, 6 runs (22 atoms): from 36 s (24 k-points) to 67 s (30 k-points) on 4 vCPUs (Intel Xeon), summing to 5.1 min.", "r²SCAN single point with band energies, 2 runs (22 atoms, bands at 1 k-point): 30 s (15 k-points) and 44 s (24 k-points) on 4 vCPUs (Intel Xeon).", "HSE06 single point (22 atoms, 24 k-points): 34 s on 32 vCPUs (Intel Xeon).", "Together these used 23 vCPU-hours.", "These runs were for 9 cuts of its faces together."]}}